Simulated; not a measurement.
{"formula": "CaAlTaO5", "space_group": "C2/c", "property": "point defect", "of": {"defect": "Al vacancy"}, "method": {"name": "HSE06 supercell at one k-point, with the atoms held where r²SCAN left them after a search in PBEsol, and corrected for its size", "program": "VASP 6.6.1, with our DFT code for the band gap and the permittivities, and pydefect 0.10.1 for the correction", "known_error": "This sort of defect wasn't checked systematically, but donors' levels deeper than 0.1 eV were 0.3 eV from measured ones on average, and anion vacancies' 0.5 eV; it binds localised holes less deeply than our study in r²SCAN, by up to 2 eV in the widest gaps."}, "notes": ["Charges from +3 to −3 were calculated, in a supercell of 80 atoms whose images lie 10.3 Å apart. There, at one mean-value k-point, away from Γ, VASP relaxed 53 defect structures with PBEsol, and then, with r²SCAN, the best at each charge that the defect held. A relaxation stops, often at its first step in the second functional, once it is predicted to gain under 4 meV more in the first or 8 meV in the second, and that gain is counted. One that runs out of steps may have up to 50 meV left. The size correction (after Kumagai and Oba) uses a static permittivity of 12 to 55 by axis.", "At a charge of −1 or above, the vacancy's holes can bond the anions around it in many ways. So further starting structures brought those anions together, or moved one towards the empty site. The most promising new structures, if any, were also relaxed in r²SCAN, and count where it finds them clearly lower. A still lower one isn't ruled out.", "Only the nearest neighbours are listed, so longer bonds may be left out.", "In such a compound of Ta, HSE06's gap may be too wide as well as too narrow, and the levels' depths err with it.", "The remaining notes are on the crystal's structure and ground state.", "In a wide-gap oxide of Ti, V, Nb, Ta, Mo or W, the gap in r²SCAN is typically 0 to 15% below the measured edge of absorption, by our tests."], "caution": "Some of these results are doubtful; see the notes after them.", "values": {"host_band_gap_eV": 5.54, "stable_charges": null, "transition_levels": [{"charges": "+3/+2", "above_valence_band_eV": null, "below_conduction_band_eV": null}, {"charges": "+2/0", "above_valence_band_eV": null, "below_conduction_band_eV": null}, {"charges": "0/-3", "above_valence_band_eV": null, "below_conduction_band_eV": null}]}, "structure": {"cell": {"a": 6.719, "b": 8.939, "c": 7.368, "beta": 114.4}, "sites": [["Ca", "4e", 0, 0.3325, 0.25], ["Al", "4e", 0, 0.6835, 0.25], ["Ta", "4a", 0, 0, 0], ["O", "4e", 0, 0.0744, 0.25], ["O", "8f", 0.1037, 0.2038, 0.6128], ["O", "8f", 0.1913, 0.4419, 0.9127]], "relaxed_in": "r²SCAN", "starting_structure": "a calculated one from the Materials Project"}, "ground_state": {"method": "r²SCAN", "program": "our DFT code", "energy_above_hull_meV_per_atom": 7, "magnetic_order": "none"}, "notes_on_the_results": {"notes": ["VASP then ran HSE06 on seven of the defect's structures and on the perfect cell, with the atoms held. Those are the states that were stable in r²SCAN or might become so, and the hybrid hasn't tested any other charge. The valence-band top is the perfect cell's highest level, moved by r²SCAN's step from its k-point to the true top, and the gap of 5.5 eV is HSE06's by our DFT code. These values leave out spin–orbit coupling, which narrows the ground state's gap by 0.05 eV.", "As the Fermi level rises through the gap, the defect's charge seems to go from +3 to +2, then 0, then −3. (+3/+2) isn't settled, and came out 1.53 eV above the valence-band top and 4.02 eV below the conduction-band bottom. (+2/0) isn't settled, and came out 1.77 eV above the valence-band top and 3.77 eV below the conduction-band bottom. It takes more than one electron at once, but there the charge +1 lies 0.10 eV higher, so near that a negative U isn't shown. (0/−3) isn't settled: at a charge of −1, a further hole may well be held like the one before it, but this method can't show by how much. The charge of 0 may not be stable at all, since the state at a charge of −1 may lie lower.", "Counting from the valence-band top, the study from r²SCAN's energies, in the same gap, has (+3/+2) at 1.35 eV; (+2/+1) at 1.67 eV; (+1/−2) unsettled at 1.82 eV; (−2/−3) at 1.96 eV. That study's energy at a charge of −2 isn't plain r²SCAN's, whose self-interaction tends to spread a carrier. The trapped hole's energy is taken from its orbital, as calculated in the same structure without that carrier. Not all of that study's levels are settled.", "At a charge of −3, its 4 nearest O (at first 1.76 Å away) move about 0.2 Å outwards. At a charge of 0, with one unpaired electron and 96% of the atoms' spin on two O, one O atom nearby moves 1.7 Å, and then has 1 O at 1.35 Å. At a charge of +2, with one unpaired electron and 96% of the atoms' spin on three O, one O atom nearby moves 1.6 Å, into the empty site, and then has 2 O at 1.34 to 1.39 Å. At a charge of +3, one O atom nearby moves 1.4 Å, into the empty site, and then has 2 O at 1.44 Å, while one other O atom moves 1.4 Å towards the site, and 4 atoms have between them formed 3 O–O bonds of 1.44 Å.", "At a charge of 0, HSE06 leaves a force of 1.8 eV/Å, net of any in the perfect cell, on an atom, so that state might gain up to some tenths of an eV by relaxing. With self-interaction taken out, the study in r²SCAN traps a hole 1.96 eV from the valence-band top, at a charge of −2. Methods can differ by half an eV or more on such a carrier, even on one structure.", "These further numbers aren't settled. By HSE06's own states, at +3, +2, +1, 0, −2 and −3, (0/−3) lies 1.94 eV above the valence-band top.", "The study in r²SCAN has these doubts, which the hybrid hasn't tested. With the Fermi level at the valence-band top, Ta on Al's site and a distant vacancy of Ta together cost 0.7 eV less, so there this vacancy may turn into such a pair."]}, "run_times": {"this_property": ["Our DFT code, r²SCAN single point (16 atoms, 48 k-points): 11 s on 4 vCPUs (Intel Xeon Platinum 8488C).", "Our DFT code, HSE06 single point with band energies (16 atoms, 30 k-points, bands at 2 k-points): 37 s on 16 vCPUs (AMD EPYC).", "Our DFT code, r²SCAN single point with band energies (16 atoms, 96 k-points, bands at 4 k-points): 16 s on 4 vCPUs (AMD EPYC).", "Our DFT code, r²SCAN DFPT Γ-point phonons, permittivity and Born charges with their ground state (16 atoms, 48 k-points, further k-points of its own for the field's response): 32 s on 16 vCPUs (AMD EPYC).", "pydefect, finite-size charge corrections, 70 runs: 2 to 6 s each on 4 vCPUs (AMD EPYC), summing to 3.4 min.", "Its runs, timed or not, include those on the perfect crystal, and the semilocal search for the defect's structures."]}}